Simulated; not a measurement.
{"series": "Defects on O's site in monoclinic ZrO2, at a charge of +1, as scatterers of heat", "what_changes": "the guest", "about": "These values are gathered from the members' own records, and the series may have further members that aren't given here. A pair of members is compared in the methods that have both. The methods disagree on it if two put it in opposite orders, each by more than any stated margin, and it's otherwise too close to tell if one is within that margin. Signs are counted likewise. A percentage is null where the mean size is within the margin. Agreement between methods doesn't show that they're right.", "quantities": [{"quantity": "the thermal resistivity that 1e20 defects per cm³ add at 300 K, in m K/kW", "methods_and_checks": ["Each value is from VASP's force constants in that method, our T-matrix for one defect, and phono3py's Boltzmann equation, with our own sum over the three lowest branches. HSE06 and PBEsol take part of their force constants from r²SCAN, so the three aren't independent. Scattering by free carriers is left out, and for dopants that give them the measured added resistivity is typically four times r²SCAN's. For other impurities r²SCAN's is typically off by a factor of 1.6, either way. Both missed our pass mark of 1.5. Defects nearly always lower the conductivity, so the tally of signs says little here."], "members": [{"member": "H", "note": "It's at 4e (0.4302, 0.1654, 0.6567).", "r²SCAN": 5.69, "HSE06": 5.63, "PBEsol": 5.41}, {"member": "F", "note": "It's at 4e (0.4302, 0.1654, 0.6567).", "r²SCAN": 3.11, "HSE06": 3.25, "PBEsol": 2.98}], "agreement": {"all methods": {"on_each_member's_sign": {"agree": 2, "disagree": 0}, "on_each_pair's_order": {"agree": 1, "disagree": 0}}, "HSE06 against r²SCAN": {"on_each_member's_sign": {"agree": 2, "disagree": 0}, "on_each_pair's_order": {"agree": 1, "disagree": 0}, "mean_difference": 0.04, "mean_absolute_difference_as_percent_of_the_mean_size": 2.3, "mean_absolute_difference_in_changes_between_members_as_percent_of_their_mean_size": 7.8}, "PBEsol against r²SCAN": {"on_each_member's_sign": {"agree": 2, "disagree": 0}, "on_each_pair's_order": {"agree": 1, "disagree": 0}, "mean_difference": -0.205, "mean_absolute_difference_as_percent_of_the_mean_size": 4.7, "mean_absolute_difference_in_changes_between_members_as_percent_of_their_mean_size": 5.8}}}, {"quantity": "the fall in the conductivity, as a mean over directions, at 300 K with 1e20 defects per cm³, in per cent", "methods_and_checks": ["Each value is from VASP's force constants in that method, our T-matrix for one defect, and phono3py's Boltzmann equation, with our own sum over the three lowest branches. HSE06 and PBEsol take part of their force constants from r²SCAN, so the three aren't independent. Scattering by free carriers is left out, and for dopants that give them the measured added resistivity is typically four times r²SCAN's. For other impurities r²SCAN's is typically off by a factor of 1.6, either way. Both missed our pass mark of 1.5. Defects nearly always lower the conductivity, so the tally of signs says little here."], "members": [{"member": "H", "note": "It's at 4e (0.4302, 0.1654, 0.6567).", "r²SCAN": 5.8, "HSE06": 5.7, "PBEsol": 5.5}, {"member": "F", "note": "It's at 4e (0.4302, 0.1654, 0.6567).", "r²SCAN": 3.3, "HSE06": 3.4, "PBEsol": 3.1}], "agreement": {"margin": 1.0, "all methods": {"on_each_member's_sign": {"agree": 2, "disagree": 0}, "on_each_pair's_order": {"agree": 1, "disagree": 0}}, "HSE06 against r²SCAN": {"on_each_member's_sign": {"agree": 2, "disagree": 0}, "on_each_pair's_order": {"agree": 1, "disagree": 0}, "mean_difference": 0.0, "mean_absolute_difference_as_percent_of_the_mean_size": 2.2, "mean_absolute_difference_in_changes_between_members_as_percent_of_their_mean_size": 8.0}, "PBEsol against r²SCAN": {"on_each_member's_sign": {"agree": 2, "disagree": 0}, "on_each_pair's_order": {"agree": 1, "disagree": 0}, "mean_difference": -0.25, "mean_absolute_difference_as_percent_of_the_mean_size": 5.5, "mean_absolute_difference_in_changes_between_members_as_percent_of_their_mean_size": 4.0}}}, {"quantity": "the guest's mean stiffness against being moved alone, as a change in per cent from that of the atom that it replaces", "methods_and_checks": ["Each value is from VASP's force constants in that method, our T-matrix for one defect, and phono3py's Boltzmann equation, with our own sum over the three lowest branches. HSE06 and PBEsol take part of their force constants from r²SCAN, so the three aren't independent. Scattering by free carriers is left out, and for dopants that give them the measured added resistivity is typically four times r²SCAN's. For other impurities r²SCAN's is typically off by a factor of 1.6, either way. Both missed our pass mark of 1.5."], "members": [{"member": "H", "note": "It's at 4e (0.4302, 0.1654, 0.6567).", "r²SCAN": -69.0, "HSE06": -69.0, "PBEsol": -69.0}, {"member": "F", "note": "It's at 4e (0.4302, 0.1654, 0.6567).", "r²SCAN": -38.0, "HSE06": -40.0, "PBEsol": -39.0}], "agreement": {"margin": 2.0, "all methods": {"on_each_member's_sign": {"agree": 2, "disagree": 0}, "on_each_pair's_order": {"agree": 1, "disagree": 0}}, "HSE06 against r²SCAN": {"on_each_member's_sign": {"agree": 2, "disagree": 0}, "on_each_pair's_order": {"agree": 1, "disagree": 0}, "mean_difference": -1.0, "mean_absolute_difference_as_percent_of_the_mean_size": 1.9, "mean_absolute_difference_in_changes_between_members_as_percent_of_their_mean_size": 6.5}, "PBEsol against r²SCAN": {"on_each_member's_sign": {"agree": 2, "disagree": 0}, "on_each_pair's_order": {"agree": 1, "disagree": 0}, "mean_difference": -0.5, "mean_absolute_difference_as_percent_of_the_mean_size": 0.9, "mean_absolute_difference_in_changes_between_members_as_percent_of_their_mean_size": 3.2}}}]}